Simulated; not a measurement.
{"formula": "CoNi8", "space_group": "I4/mmm", "property": "magnetocrystalline anisotropy and orbital moments", "method": {"name": "r²SCAN with spin–orbit coupling, in the projected form, by second variation, summed by tetrahedra, without the spins' canting", "program": "dft", "known_error": "On 20 ferromagnetic metals in our tests, given their measured structures and orders, it had the measured easy direction for 16 and the anisotropy constant within a factor of two for 10, but another order can reverse its sign. r²SCAN has no unique form for spins that can tilt. On 60 random magnets with small cells, in the DFT code but with smearing, older PAW data and coarser k-meshes, the spin–orbit part in its multicollinear form, which we trust less, differed from the projected form's by a median of 21%, and had the other sign for 6."}, "notes": ["The anisotropy field is 2K/M, the magnetic hardness is √(K/μ₀M²), and the bound on the energy product is for a coercivity as large as that field.", "The anisotropy is for 0 K, and includes the dipolar energy. We haven't tested the orbital moments against measurements.", "An element's sites are numbered as they come in the structure.", "The remaining notes are on the crystal's structure and ground state.", "r²SCAN can give a metal moments that are too large, or that the real one lacks, and can choose the wrong order."], "values": {"anisotropy_constant_MJ_per_m3": 0.58, "anisotropy_energy_meV_per_magnetic_atom": 0.038, "easy_axis": "c", "direction_is_clear_of_the_k_point_error": true, "anisotropy_field_T": 1.5, "magnetic_hardness_parameter": 0.91, "bound_on_the_energy_product_kJ_per_m3": 175, "spin_magnetisation_T": 0.94, "orbital_moments_μB": {"spins along c": {"Co": 0.083, "Ni1": 0.051, "Ni2": 0.049}, "spins along a": {"Co": 0.08, "Ni1": 0.045, "Ni2": 0.05}}}, "structure": {"cell": {"a": 7.366, "c": 3.49}, "sites": [["Co", "2a", 0, 0, 0], ["Ni", "8h", 0.3349, 0.3349, 0], ["Ni", "8i", 0.3323, 0, 0]], "relaxed_in": "r²SCAN", "starting_structure": "a calculated one from the Alexandria database"}, "ground_state": {"method": "r²SCAN", "program": "dft", "energy_above_hull_meV_per_atom": 0, "magnetic_order": "ferromagnetic"}, "notes_on_the_results": {"notes": ["Spin–orbit coupling is added to the collinear state by second variation. In r²SCAN the spin moments within atomic spheres are Co 2.05, Ni1 0.77, Ni2 0.79 μB. The magnetic atoms are taken to be those of Co, Ni1 and Ni2.", "The easy axis is c. Spins at right angles to it, along a, cost 0.0378 meV per magnetic atom more, so K = 0.58 MJ/m³, to within about 0.05 from the k-points and how they are summed.", "In meV per magnetic atom, the energy along a less that along c is made of +0.0353 from spin–orbit coupling in second variation with smearing, +0.0021 from removing the smearing and +0.0004 from the dipolar fields between the atoms (without a sample's shape). Half the change in each element's spin–orbit energy is Co −0.0120, Ni +0.0469. That splits what two elements cause together equally between them, and would add up to the first part if second order were exact.", "Orbital moments are means over a site's atoms, projected on orthogonalised (Löwdin) atomic orbitals, in second variation, and positive where parallel to the atom's spin.", "The dipolar part is summed over the spin density of the run without spin–orbit coupling. It leaves out each atom's field on itself, taking an atom to be all the points that lie nearest to it.", "In its projected form, r²SCAN sees the spin density only along the direction that is being tested, so a tilt of the spins away from that direction has no exchange field. Symmetry lets the spins cant when they lie along some of these directions. The projected form leaves out the energy of that canting, which can exceed the whole anisotropy, and reverse its sign.", "The finest k-mesh has 3,000 points. The directions' energies are summed on it by tetrahedra, which have no smearing but converge more slowly with the k-mesh. The density, the spin and orbital moments and the elements' shares have a Gaussian smearing of 0.1 eV. The PAW data and the cutoff, of 561 eV, are the defaults of the DFT code."]}, "run_times": {"this_property": ["r²SCAN single point (9 atoms, 375 k-points, spin-polarised): 35 s on 4 vCPUs (Intel Xeon).", "NumPy and SciPy, dipolar sum over the spin density: 6 s on 4 vCPUs (Intel Xeon).", "r²SCAN single point with force-theorem magnetic anisotropy, continued from the converged state (9 atoms, 375 k-points, 3,000-point k-mesh for the non-self-consistent bands, spin-polarised): 4.8 min on 4 vCPUs (Intel Xeon).", "Together these used 22 vCPU-minutes."]}}